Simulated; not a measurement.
{"step": "HI* + F* → HF* + I*", "covered_by": "F*, 12 in the cell, or 10.7 a nm²", "face": "Mo(110)", "about": "Part of a network of reactions for the thermal atomic layer deposition of Mo on itself. The slab was cut from the crystal at rev-vdW-DF2's lattice (a = 3.149 Å), and is 6.7 Å thick, with its lowest 50% of atoms held. In rev-vdW-DF2's tests of this slab with Cl, CO and an adatom, a finer k-mesh than the energies' moved an energy of adsorption by up to 0.03 eV (1.5%), a wider cell (where the site was the same) by 0.02 eV (0.8%), and more held layers by 0.02 eV (0.9%), where the percentages are of those energies' mean size. ", "method": "Plane-wave PAW DFT in our DFT code. rev-vdW-DF2 made the structures and vibrations, from starts that learned potentials proposed, and r²SCAN+rVV10, optB88-vdW and RPBE are single points on those structures. optB88-vdW is close kin to rev-vdW-DF2, so their agreement shows little. RPBE has no dispersion, so it binds large fragments too weakly, to the slab and to each other. A star marks what is adsorbed. Energies are electronic, with no zero-point energy unless they say so. PET-MAD ran with D3 dispersion. The slab is Mo64, with its lowest 32 atoms held, in a cell of 1.12 nm² by 22.5 Å, with a dipole correction. Its k-mesh is 2×2 shifted for structures and 3×3 for energies, which are extrapolated from a Gaussian smearing of 0.2 eV. Each energy had a search for lower electronic states. rev-vdW-DF2's also tested for a magnet, and the other methods have spin only where it found one. In a bond or a structure the slab's atoms are marked (s) and the layer's (l), and z is from the slab's highest atom under the layer alone. Atoms count as bonded within 1.22 times the sum of their covalent radii plus 0.1 Å, and hollows of different stacking aren't told apart. Wavenumbers are with the slab held still, so by the reduced mass the stretch of a bond to one of its atoms is too low, by up to about half where that atom is much the lighter. The layer is held still too, so the stretch of a heavy atom's bond to one of its light atoms can be several times too low. The layer's copies are spectators, and whatever the equation names is added to them. Every structure has that same count, which stay whole on the slab but are arranged anew, and its energy is taken against the layer alone, as its own search arranged it, which needn't be the lowest way. What is added can squeeze the spectators into the rest of a small cell, which can cost more than on a wide face at this coverage. Only a metal atom that is added, bare or in a complex, may bond to spectators, and not if one of its ligands is their like. Any other bond to one counts as another species, and so as another step. Whether such a layer would form, or last at a process's temperature, isn't tested here. Each reactant and product is at its lowest found, in a cell of its own with the whole layer.", "the_layer_alone_in_rev-vdW-DF2": {"copies_by_their_bonds": {"F to 3 Mo": 8, "F to 2 Mo": 4}}, "search": "The learned potential PET-MAD began 18 scans and 40 guesses with the bonds half made, tried tops in 32 further arrangements of the spectators, and refined the lowest. DFT tried 3 of its lowest paths, and a lower one may exist. Moves between sites, of the spectators too, are taken to be faster than the step.", "known_errors": ["Against 15 barriers of small molecules on Ru, Rh, Ir and NiAl, derived from measurements (three are those of functionals that match molecular beams, one of them RPBE), the mean absolute error was 0.41 eV (46% of the mean size) in rev-vdW-DF2, 0.50 (55%) in r²SCAN+rVV10, 0.35 (39%) in optB88-vdW and 0.16 (18%) in RPBE. On average rev-vdW-DF2 put the 7 from the gas 0.56 eV (77%) too low, the 5 splittings on the surface 0.29 eV (31%) too low and the 3 recombinations 0.28 eV (22%) too high. In rev-vdW-DF2, 29 differences between them of over 0.2 eV (0.87 on average) were 58% off, and 86% had the right sign. So rev-vdW-DF2 missed our pass mark (0.2 eV and 25%, with differences under 50% off and 85% right in sign). RPBE met it. Trends between faces are barely tested. No measured case had a halogen, a precursor or a large ligand, or was on Mo or a silicide.", "That check is of clean faces. Among spectators only two values were checked, water's binding among O on Ru and CO's barrier to burning among O on Rh (with 0.44 of a layer, against the measured 0.5), and the mean absolute error was 0.18 eV (20% of the mean size) in rev-vdW-DF2, 0.33 (37%) in r²SCAN+rVV10, 0.18 (21%) in optB88-vdW and 0.27 (30%) in RPBE. These are too few for a pass.", "A lower arrangement may exist. A fragment that is no step's reactant has seldom had such a start.", "Of 161 random states and tops on covered faces, a search twice as long from another seed found one lower by over 0.1 eV for 29 (18%), by 1.12 eV at most, and only a higher one for 25. It found one for 1 of the 2 that had none.", "In 14 random cases with no spin in the narrower cells, VASP's r²SCAN+rVV10 gave the saddles' heights over their two ends within 0.008 eV of this program's on average (1.0% of their mean size), and 0.04 eV at worst."], "outcome": "The top is a saddle that was converged on DFT's forces, with a negative curvature along its mode. DFT relaxations from its two sides gave the structures before and after it. Those could stop at 0.05 eV/Å, so either may be a shelf and no true minimum.", "top_above_the_reactants_eV": {"covered": {"rev-vdW-DF2": 0.23, "r²SCAN+rVV10": 0.22, "optB88-vdW": 0.29, "RPBE": 0.35, "range": "0.13 eV, 48% of their mean size (0.07 eV without RPBE)"}, "clean": {"rev-vdW-DF2": 0.04, "r²SCAN+rVV10": 0.07, "optB88-vdW": 0.05, "RPBE": 0.06}}, "top_above_the_products_eV": {"covered": {"rev-vdW-DF2": 1.28, "r²SCAN+rVV10": 1.33, "optB88-vdW": 1.23, "RPBE": 1.42, "range": "0.19 eV, 14% of their mean size (0.10 eV without RPBE)"}, "clean": {"rev-vdW-DF2": 0.81, "r²SCAN+rVV10": 0.85, "optB88-vdW": 0.76, "RPBE": 0.97}}, "reaction_energy_eV": {"covered": {"rev-vdW-DF2": -1.04, "r²SCAN+rVV10": -1.11, "optB88-vdW": -0.94, "RPBE": -1.07, "range": "0.17 eV, 16% of their mean size (0.17 eV without RPBE)", "signs": "agree"}, "clean": {"rev-vdW-DF2": -0.76, "r²SCAN+rVV10": -0.79, "optB88-vdW": -0.7, "RPBE": -0.91}}, "rise_of_the_top_from_the_clean_face_eV": {"rev-vdW-DF2": 0.72, "r²SCAN+rVV10": 0.69, "optB88-vdW": 0.71, "RPBE": 0.9, "range": "0.21 eV, 28% of their mean size (0.03 eV without RPBE)", "signs": "agree"}, "rates": {"about": "By transition-state theory, at kT/h over the highest in free energy of the top and the two sides, with no tunnelling, diffusion or count of equivalent paths. Where two fragments meet, a constant is per site, and is to be multiplied by both coverages. The adsorbate's atoms vibrate harmonically on a rigid slab, with imaginary modes and those under 50 cm⁻¹ raised to that, which understates the entropy of what is loosely bound. They leave out the layer's own vibrations and the entropy of its arrangements.", "°C": [200, 300, 400], "forward": {"rev-vdW-DF2_zero_point_change_to_the_top_eV": -0.04, "rev-vdW-DF2_prefactor_over_the_top_at_300_°C_per_s": "2.3e+12", "log10_rate_constant_per_s": {"rev-vdW-DF2": [10.3, 10.6, 10.9], "r²SCAN+rVV10": [10.4, 10.8, 11.0], "optB88-vdW": [9.7, 10.2, 10.5], "RPBE": [9.1, 9.7, 10.1], "range": [1.3, 1.1, 0.9], "range_without_RPBE": [0.7, 0.6, 0.5]}}, "backward": {"rev-vdW-DF2_zero_point_change_to_the_top_eV": -0.14, "rev-vdW-DF2_prefactor_over_the_top_at_300_°C_per_s": "1.0e+13", "log10_rate_constant_per_s": {"rev-vdW-DF2": [0.8, 3.0, 4.6], "r²SCAN+rVV10": [0.2, 2.5, 4.1], "optB88-vdW": [1.3, 3.4, 4.9], "RPBE": [-0.7, 1.8, 3.5], "range": [2.0, 1.6, 1.4], "range_without_RPBE": [1.1, 0.9, 0.8]}}}, "in_rev-vdW-DF2": {"apart": {"HI*": "I to 1 Mo", "F*": "F to 3 Mo", "HF*": "F to 1 Mo", "I*": "I to 3 Mo"}, "along_the_path": {"before": {"eV_against_the_top_on_the_structures_mesh": -0.15, "parting_I1–H2_Å": 1.64, "forming_H2–F3_Å": 2.94, "bonded": "I to 1 Mo; F to 2 Mo"}, "top": {"eV_against_the_top_on_the_structures_mesh": 0.0, "parting_I1–H2_Å": 1.72, "forming_H2–F3_Å": 1.43, "bonded": "I to 1 Mo; F to 2 Mo"}, "after": {"eV_against_the_top_on_the_structures_mesh": -0.44, "parting_I1–H2_Å": 2.3, "forming_H2–F3_Å": 0.98, "bonded": "I to 2 Mo; F to 1 Mo"}}, "at_the_top": {"bonds_to_the_slab_Å": {"I1–Mo(s)": [2.92], "F3–Mo(s)": [2.18, 2.25]}, "own_bonds_Å": {"I1–H2": 1.72}, "bader_charge_e": -0.47, "bader_charges_e": {"I1": -0.02, "H2": 0.23, "F3": -0.68}, "work_function_eV": {"the_layer_alone": 5.59, "with_it": 5.34}, "wavenumbers_cm-1": "187i 55 68 91 202 292 497 551 1437", "to_the_nearest_spectators_Å": ["F3–F(l) 2.58", "I1–F(l) 3.11", "I1–F(l) 3.26"], "structure_Å": "I1 0.00 0.00 2.77; H2 -1.60 -0.59 2.56; F3 -2.75 -0.96 1.78; Mo(s) -0.25 0.21 -0.13; Mo(s) -3.09 0.22 -0.02; Mo(s) -2.17 -2.20 0.00; F(l) -3.72 -3.31 1.33; F(l) 0.01 2.87 1.59; F(l) 1.86 -2.42 1.61"}}, "doubts": ["Some of these results are doubtful; see the notes after them."], "notes_on_the_results": {"doubts": ["In rev-vdW-DF2 2 of 5 starts of HI* didn't stay as they were. The lowest of those became H* + I*, 1.12 eV below the given state, which may be short-lived.", "In rev-vdW-DF2 1 of 5 starts of HI* on the clean face didn't stay as they were. The lowest of those became H* + I*, 2.49 eV below the given state, which may be short-lived.", "In rev-vdW-DF2 1 of 5 starts of HF* didn't stay as they were. The lowest of those bonded to a spectator, or changed or pushed off one, 0.10 eV above the given state."]}, "run_times": ["a search for a fragment's layers with the learned potential PET-MAD (90 atoms): 5,253 s on 16 vCPUs (AMD EPYC).", "anneals by molecular dynamics, and relaxations with a learned potential, and not DFT (76 atoms): 202 s on one shared H100.", "relaxations with a learned potential, and not DFT (76 atoms): 2 s on one shared H100.", "rev-vdW-DF2 relaxation of a slab in our DFT code, 4 runs (76 atoms): 44 to 72 s each on 16 vCPUs (AMD EPYC).", "rev-vdW-DF2 single point on a slab in our DFT code, with a search for lower electronic states, 3 runs (76 to 79 atoms): 23 to 272 s each on 16 vCPUs (AMD EPYC).", "a search for a fragment's poses with the learned potential PET-MAD (66 atoms): 102 s on 16 vCPUs (AMD EPYC).", "a search for a step's saddles with the learned potential PET-MAD, 2 runs (67 to 79 atoms): 1,339 to 2,453 s each on 16 vCPUs (AMD EPYC, Intel Xeon).", "a search for a fragment's poses among spectators with the learned potential PET-MAD (78 atoms): 605 s on 16 vCPUs (Intel Xeon).", "rev-vdW-DF2 search for a saddle and its ends in our DFT code, with the learned potential PET-MAD choosing the steps (79 atoms): 913 s on 16 vCPUs (AMD EPYC).", "r²SCAN+rVV10 single point on a slab in our DFT code, with a search for lower electronic states, 2 runs (76 to 79 atoms): 183 to 263 s each on 16 vCPUs (Intel Xeon).", "optB88-vdW single point on a slab in our DFT code, with a search for lower electronic states, 2 runs (76 to 79 atoms): 45 to 53 s each on 16 vCPUs (AMD EPYC).", "RPBE single point on a slab in our DFT code, with a search for lower electronic states, 2 runs (76 to 79 atoms): 31 to 74 s each on 16 vCPUs (AMD EPYC, Intel Xeon).", "rev-vdW-DF2 force constants of an adsorbate by finite differences in our DFT code (79 atoms): 301 s on 16 vCPUs (Intel Xeon)."]}